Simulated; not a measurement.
{"formula": "Cu2CdSiSe3S", "space_group": "Cm", "property": "point defect", "of": {"defect": "S vacancy"}, "method": {"name": "r²SCAN supercell at one k-point, searched from several starting structures in PBEsol, corrected for its size, and set against HSE06's band edges", "program": "VASP 6.6.1, with our DFT code for the band edges and the permittivity, and pydefect 0.10.1 for the correction", "known_error": "Seven anion vacancies' levels were 0.6 eV from measured ones on average; formation energies were 0.5 eV off for Schottky and Frenkel pairs, nearly all in halides, and a like calculation of neutral oxygen vacancies was 0.8 eV off."}, "notes": ["Charges from +2 to −2 were calculated, in a supercell of 48 atoms whose images lie 10.4 Å apart. There, at one mean-value k-point, away from Γ, VASP relaxed 15 defect structures with PBEsol, and then, with r²SCAN, the best at each charge that the defect held. A relaxation stops, often at its first step in the second functional, once it is predicted to gain under 4 meV more in the first or 8 meV in the second, and that gain is counted. One that runs out of steps may have up to 50 meV left. The size correction (after Kumagai and Oba) uses a static permittivity of 10.1 to 11.2 by axis.", "The remaining notes are on the crystal's structure and ground state.", "r²SCAN puts Cu's and Ag's filled d levels too high, so such a compound's gap is typically 0.6 to 1.1 eV too narrow, and can close."], "caution": "Some of these results are doubtful; see the notes after them.", "structure": {"cell": {"a": 7.996, "b": 8.022, "c": 6.658, "beta": 126.3}, "sites": [["Cu", "4b", 0, 0.2357, 0], ["Cd", "2a", 0.4883, 0, 0.4791], ["Si", "2a", 0.9994, 0, 0.4806], ["Se", "2a", 0.6423, 0, 0.2172], ["Se", "4b", 0.1274, 0.2235, 0.7484], ["S", "2a", 0.0897, 0, 0.2321]], "relaxed_in": "r²SCAN", "starting_structure": "a calculated one from the Open Quantum Materials Database"}, "values": {"host_band_gap_eV": 1.67, "stable_charges": [2, 0, -2], "further_charges_may_be_stable": true, "transition_levels": [{"charges": "+2/0", "above_valence_band_eV": 0.37, "below_conduction_band_eV": 1.3}, {"charges": "0/-2", "above_valence_band_eV": 1.62, "below_conduction_band_eV": 0.05}], "formation_energy_with_fermi_level_at_valence_band_top_eV": {"+2": 1.12, "+1": 2.02, "0": 1.87, "-1": 3.54, "-2": 5.11}, "formation_energy_with_fermi_level_in_mid_gap_eV": 1.87, "growth_for_these_energies": {"favours_the_defect": "most", "chemical_potentials_from_elements_at_0_K_eV": {"S": -0.99}, "in_equilibrium_with": ["the phases into which the crystal would decompose, in its place", "solid CdSe from the Materials Project", "solid Cu₄Si from our own calculations", "solid Cd₄SiSe₆ from the Materials Project", "solid Cu₅Si₂S₇ (structure by analogy)", "solid Cu₂CdSiSe₄ from the Materials Project"]}}, "ground_state": {"method": "r²SCAN", "program": "our DFT code", "energy_above_hull_meV_per_atom": 7, "magnetic_order": "none"}, "notes_on_the_results": {"notes": ["Aligned by the mean electrostatic potential, HSE06's valence-band top lies 0.62 eV below r²SCAN's, and its conduction-band bottom 0.14 eV above r²SCAN's, whose gap is 0.92 eV with the supercell's settings. Unless it is said below, a deep level stays put while those edges move, so its depth changes by that edge's shift.", "The level (+2/0) takes more than one electron at once (negative U), and there the charge +1 lies 0.53 eV higher. The level (0/−2) takes more than one electron at once, but there the charge −1 lies 0.05 eV higher, so near that a negative U isn't shown.", "At a charge of +2, one Si atom nearby moves 1.2 Å away from the site, and then has 3 Se at 2.25 to 2.28 Å and 2 Cu at 2.57 to 2.66 Å. At a charge of 0, one Cd atom nearby moves 1.0 Å towards the site, and then has 1 Si at 2.66 Å and 2 Se at 2.76 Å. At a charge of −2, one Cu atom nearby moves 1.6 Å towards the site, and then has 1 Si at 2.25 Å, 1 Cu at 2.45 Å and 1 Cd at 2.55 Å.", "These energies put the crystal 7 meV per atom above its competing phases of other formulas, which is within the functional's error, so it is taken as level with them, which narrows the chemical potentials' range or fixes them.", "That near the conduction-band bottom, and at so high a charge, (0/−2) may not lie in the gap at all, given the error of the correction for the cell's size.", "The level (+2/0) lies inside r²SCAN's own valence band, and would leave the gap if it moved with that edge to HSE06's. The level (0/−2) lies inside r²SCAN's own conduction band, and would leave the gap if it moved with that edge to HSE06's. Only the nearest neighbours are listed, so longer bonds may be left out."]}, "run_times": {"this_property": ["Our DFT code, r²SCAN single point (8 atoms, 60 k-points): 9 s on 4 vCPUs (AMD EPYC).", "Our DFT code, HSE06 single point with band energies (8 atoms, 100 k-points, bands at 2 k-points): 2.0 min on 16 vCPUs (Intel Xeon).", "Our DFT code, r²SCAN single point with band energies (8 atoms, 5×5×5 k-mesh, bands at 4 k-points): 28 s on 4 vCPUs (Intel Xeon).", "Our DFT code, r²SCAN DFPT Γ-point phonons, permittivity and Born charges with their ground state (8 atoms, 128 k-points, 432-point k-mesh for the density and further k-points of its own for the field's response): 2.2 min on 16 vCPUs (AMD EPYC).", "pydefect, finite-size charge corrections, 15 runs: 2 s each on 4 vCPUs, summing to 30 s.", "Its runs, timed or not, include those on the perfect crystal, and any on an element, but not those behind its hull of competing phases."]}}